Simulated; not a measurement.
{"material": "C2/m TiO(001) on I4₁/amd Zr₉S₂(101)", "family": "joints between two conductors", "design": {"substrate": "Zr9S2", "film": "TiO", "fit": 1}, "method": "One abrupt interface between two stoichiometric slabs in vacuum, at 0 K, with the film strained to the substrate. Indices are on the axes of each space group's standard setting. Each crystal was relaxed beforehand in r²SCAN+rVV10 in VASP. The learned potential PET-MAD ranked its faces and endings, and with D3 chose the arrangement, and but for magnetic metals and some other magnets set the film's thinning and inner displacements and each slab's far face, which DFT holds as they are. r²SCAN+rVV10 in our DFT code (PAW, 480 eV, dipole correction) relaxed up to 6 Å on each side of the interface, and the same atoms of each slab alone, for up to three pairs of endings. The values are those of the pair with the highest work of separation less the cost of its two cuts, which is the potential's less what the bare slabs gain in DFT.", "check_against_measurements": {"summary": "The works were compared with published values for 30 pairs. The 6 pairs of solid elements, whose values rest on estimated surface energies, were 0.27 J/m² off (root mean square), but the 24 of a metal on a carbide, nitride or boride, mostly measured as liquid drops and then raised by 28% (the median by which the solid metals' calculated surface energies exceed their liquids' measured surface tensions), were 1.3 J/m² too high on average, and their differences hardly beat predicting none (1.15 against 1.26 J/m²). The work functions of 41 faces, nearly all of elements, were 0.31 eV off, and 0.11 eV too low on average. Works between other compounds, and the distance, are unchecked. About a fifth of the library was added after this comparison: most of its magnets, ordered alloys and semimetals, every crystal of over 24 atoms, and those with Pr, Nd or a noble gas.", "properties": {"work of separation": {"bar": "missed, with an error in a change of 1.18 J/m², against a bar of 0.45 and 1.44 for predicting no change", "least_change_taken_as_resolved": "1.45 J/m²"}, "contact potential": {"bar": "missed, with an error in a change of 0.41 eV, against a bar of 0.30 and 0.82 for predicting no change", "least_change_taken_as_resolved": "0.45 eV"}}}, "warnings": ["Only those faces of Zr₉S₂ that have small cells were tried, so it may have one of lower energy.", "Nothing tests how far the two crystals would react in time, or whether this interface could be grown. Other faces, endings or oxygen contents can give very different values."], "substrate": {"formula": "Zr9S2", "space_group": "I4_1/amd", "lattice_lengths_A": [9.785, 9.785, 19.189], "face": "(101)", "cells_in_the_ending": 1, "outer_planes_before_relaxing": "Zr₄, Zr at 0.6 Å, Zr₂S₂ at 1.4 Å, Zr₃ at 1.7 Å (the cut goes through a plane of Zr₅, and leaves it partly filled, with Zr₄)", "on_the_relaxed_bare_face": "each element's outermost atom lies at a depth of 0.0 Å for Zr and 1.4 Å for S", "bare_work_function_eV": 3.48}, "film": {"formula": "TiO", "space_group": "C2/m", "lattice_lengths_A": [9.291, 4.128, 5.825], "face": "(001)", "cells_in_the_ending": 1, "outer_planes_before_relaxing": "O, TiO at 1.0 Å, TiO at 1.9 Å, Ti at 2.8 Å", "on_the_relaxed_bare_face": "each element's outermost atom lies at a depth of 0.0 Å for O and 0.6 Å for Ti", "note": "The lattice lengths are the unstrained crystal's, and the bare levels the strained film's.", "bare_work_function_eV": 4.09}, "fit": "6 cells of TiO(001) on 1 of Zr₉S₂(101), with [1-10] along [010], in 105.4 Å² and 268 atoms; the film is strained by −3.7% and −4.9% in the plane and +2.9% along its normal", "values": {"work_of_separation_J_per_m2": 2.84, "shortest_distance_across_A": 2.04, "contact_potential_eV": 0.61}, "standard_errors": {"work_of_separation_J_per_m2": 0.03, "contact_potential_eV": 0.63, "shortest_distance_across_A": 0.05}, "definitions": {"work_of_separation_J_per_m2": "The energy to part the interface into two relaxed slabs, with the film still strained.", "shortest_distance_across_A": "The shortest distance between an atom of the substrate and one of the film.", "contact_potential_eV": "The film's work function less the substrate's, on the bare faces that join.", "standard_errors": "Rough allowances for tied endings, a field in a slab, charge in r²SCAN's bands or a semimetal's gap on the k-mesh. They aren't statistical, and leave out the method's own error."}, "search": ["the learned potential PET-MAD, with D3's dispersion, relaxed 96 placings of 6 pairs of endings, and has a work of separation of 2.95 J/m² for this one", "Zr₉S₂ ends, before relaxing and in one cell of its face, in Zr₄, Zr at 0.6 Å, Zr₂S₂ at 1.4 Å, Zr₃ at 1.7 Å (the cut goes through a plane of Zr₅, and leaves it partly filled, with Zr₄)", "TiO ends, before relaxing and in one cell of its face, in O, TiO at 1.0 Å, TiO at 1.9 Å, Ti at 2.8 Å"], "other_endings": ["in the same DFT with TiO ending in TiO, TiO at 0.9 Å, Ti at 1.8 Å, TiO at 2.7 Å, which ranks 0.05 J/m² behind: contact potential −0.65 eV and work of separation 2.79 J/m², with a bare work function of 2.83 eV for TiO and O–Zr nearest across (its joined cell's furthest atom, of Zr, moved 1.50 Å; less sure, for a rearranged joined cell)", "in the same DFT with Zr₉S₂ ending in Zr₂, Zr₃S₂ at 0.7 Å, Zr₂ at 1.5 Å, Zr₃S₂ at 2.3 Å (the cut goes through a plane of Zr₅, and leaves it partly filled, with Zr₂) and TiO ending in TiO, TiO at 0.9 Å, Ti at 1.8 Å, TiO at 2.7 Å, which ranks 0.26 J/m² behind: contact potential −0.64 eV and work of separation 2.65 J/m², with a bare work function of 3.47 eV for Zr₉S₂, a bare work function of 2.83 eV for TiO and O–Zr nearest across (its joined cell's furthest atom, of Zr, moved 1.37 Å; less sure, for a rearranged joined cell)", "another pair of endings ties with the first, in this ranking or in the potential's alone, so its values could have come first"], "bonding": "shortest distance across 2.04 Å (O–Zr, the film's atom first); contacts within 1.17 times their covalent radii and 0.7 Å of both atoms' shortest: O–Zr 18.0 per nm² at 2.04–2.71 Å, Ti–Zr 0.9 per nm² at 2.89 Å", "structure": {"cell_A": [[9.785, 0.0, 0.0], [4.892, 10.77, 0.0], [0.0, 0.0, 48.0]], "symbols": "Zr S S Zr Zr Zr Zr Zr Zr Zr Zr S S Zr Zr Zr Zr Zr Zr Zr Zr S S Zr Zr Zr Zr Zr Zr Zr Zr Zr Zr Zr Zr S S Zr Zr Zr Zr Zr Zr Zr Zr S S Zr Zr Zr Zr Zr Zr Zr Zr S S Zr Zr Zr Zr Zr Zr Zr Zr S S Zr Zr Zr Zr Zr Zr Zr Zr Zr Zr Zr Zr S S Zr Zr Zr Zr Zr Zr Zr O Ti Ti O Ti O Ti Ti O O O Ti Ti O Ti O Ti Ti O O O Ti Ti O Ti O Ti Ti O O O Ti Ti O Ti O Ti Ti O O O Ti Ti O Ti O Ti Ti O O O Ti Ti O Ti O Ti Ti O O O Ti Ti O Ti O Ti Ti O O O Ti Ti O Ti O Ti Ti O O O Ti Ti O Ti O Ti Ti O O O Ti Ti O Ti O Ti Ti O O O Ti Ti O Ti O Ti Ti O O O Ti Ti O Ti O Ti Ti O O O Ti Ti O Ti O Ti Ti O O O Ti Ti O Ti O Ti Ti O O O Ti Ti O Ti O Ti Ti O O O Ti Ti O Ti O Ti Ti O O O Ti Ti O Ti O Ti Ti O O O Ti Ti O Ti O Ti Ti O O", "substrate_atoms": 88, "positions_from_the_learned_potential_A": [[4.89, 6.02, 7.18], [7.02, 7.45, 7.22], [12.54, 7.45, 7.22], [4.89, 8.97, 7.32], [8.23, 1.03, 7.67], [1.55, 1.04, 7.67], [7.95, 5.2, 8.08], [11.62, 5.2, 8.09], [11.62, 9.46, 8.68], [7.94, 9.46, 8.68], [4.89, 1.23, 8.87], [2.64, 2.97, 9.02], [7.15, 2.97, 9.02], [4.89, 4.32, 9.54], [9.78, 2.88, 9.58], [4.89, 10.33, 9.85], [3.42, 7.11, 9.86], [6.36, 7.11, 9.86], [9.79, 6.31, 10.14], [2.48, 1.19, 10.85], [7.3, 1.19, 10.85], [12.43, 9.4, 11.17], [7.13, 9.4, 11.17], [2.18, 4.43, 11.23], [7.61, 4.43, 11.22], [9.78, 9.91, 11.34], [4.89, 2.13, 12.38], [4.89, 5.81, 12.39], [11.53, 7.35, 12.46], [8.04, 7.35, 12.46], [4.89, 8.89, 12.54], [9.78, 1.81, 12.54], [9.78, 4.77, 13.44], [7.63, 10.29, 13.71], [11.94, 10.29, 13.71], [7.12, 5.31, 13.74], [2.66, 5.31, 13.74], [2.45, 2.76, 14.02], [7.34, 2.76, 14.02], [9.78, 8.3, 14.72], [6.33, 7.59, 15.09], [3.46, 7.59, 15.09], [4.89, 4.41, 15.1], [4.89, 1.11, 15.31], [4.89, 10.42, 15.53], [2.23, 1.04, 15.92], [7.55, 1.04, 15.92], [9.78, 2.66, 15.99], [8.11, 5.38, 16.21], [11.46, 5.38, 16.21], [8.04, 9.57, 16.82], [11.53, 9.57, 16.82], [6.57, 2.99, 17.43], [3.21, 2.99, 17.43], [4.89, 5.71, 17.65], [12.45, 7.34, 17.72], [7.12, 7.34, 17.72], [4.89, 8.73, 18.11], [9.78, 7.27, 18.33], [9.78, 3.98, 18.57], [8.38, 0.76, 18.5], [1.5, 0.76, 18.56], [4.85, 0.12, 18.93], [12.21, 5.64, 19.61], [7.29, 5.64, 19.67], [7.55, 3.05, 19.89], [2.28, 3.07, 19.9], [11.85, 8.79, 19.86], [7.76, 8.85, 20.05], [4.91, 3.64, 20.33], [4.81, 6.79, 20.91], [5.04, 10.1, 20.98], [6.6, 0.98, 21.11], [3.19, 1.11, 21.32], [9.8, 2.25, 21.09], [9.7, 6.31, 21.32], [9.87, 9.47, 22.61], [2.11, 4.08, 22.45], [7.61, 3.84, 22.45], [7.19, 9.82, 22.7], [12.52, 9.48, 22.15], [12.12, 7.05, 22.79], [7.27, 7.15, 22.81], [5.45, 1.76, 23.86], [1.32, 1.47, 23.74], [8.29, 0.7, 23.47], [4.74, 8.71, 23.7], [4.94, 4.86, 23.27], [12.27, 7.52, 40.82], [13.07, 9.32, 40.6], [10.7, 8.23, 39.67], [11.45, 10.05, 39.78], [9.83, 10.75, 38.82], [11.48, 7.88, 37.78], [12.34, 9.65, 37.85], [9.78, 8.63, 36.89], [10.65, 10.4, 36.87], [13.07, 9.33, 35.95], [10.6, 8.27, 35.0], [11.47, 10.02, 34.95], [8.9, 9.06, 34.08], [4.97, 0.0, 33.97], [11.48, 7.89, 33.09], [9.84, 8.6, 32.21], [10.81, 10.3, 32.1], [13.11, 9.34, 31.24], [12.36, 7.5, 31.18], [11.53, 10.02, 30.23], [9.06, 8.96, 29.32], [9.92, 10.74, 29.27], [12.23, 9.72, 28.36], [11.5, 7.88, 28.37], [9.89, 8.56, 27.42], [13.14, 9.31, 26.49], [4.24, 0.29, 26.44], [11.45, 9.96, 25.54], [10.66, 8.17, 25.54], [9.83, 10.58, 24.54], [10.64, 3.93, 40.82], [11.44, 5.73, 40.6], [9.07, 4.64, 39.67], [9.82, 6.46, 39.78], [8.2, 7.16, 38.82], [9.85, 4.29, 37.78], [10.71, 6.06, 37.85], [8.15, 5.04, 36.89], [9.02, 6.81, 36.87], [11.44, 5.74, 35.95], [8.97, 4.68, 35.0], [9.84, 6.43, 34.95], [7.27, 5.47, 34.08], [8.23, 7.18, 33.97], [9.85, 4.3, 33.09], [8.21, 5.01, 32.21], [9.17, 6.71, 32.1], [11.48, 5.75, 31.24], [10.73, 3.91, 31.18], [9.9, 6.43, 30.23], [7.43, 5.36, 29.3], [8.31, 7.13, 29.26], [10.63, 6.1, 28.31], [9.88, 4.29, 28.3], [8.25, 5.0, 27.37], [11.44, 5.75, 26.34], [7.52, 7.48, 26.47], [9.83, 6.45, 25.02], [9.07, 4.68, 25.47], [8.18, 7.27, 24.65], [7.38, 7.52, 40.82], [8.18, 9.32, 40.6], [5.81, 8.23, 39.67], [6.56, 10.05, 39.78], [4.94, 10.75, 38.82], [6.59, 7.88, 37.78], [7.45, 9.65, 37.85], [4.89, 8.63, 36.89], [5.76, 10.4, 36.87], [8.18, 9.33, 35.95], [5.7, 8.27, 35.0], [6.58, 10.02, 34.95], [13.79, 9.06, 34.08], [0.08, 0.0, 33.97], [6.59, 7.89, 33.09], [4.95, 8.6, 32.21], [5.91, 10.3, 32.1], [8.22, 9.34, 31.24], [7.47, 7.5, 31.18], [6.64, 10.02, 30.23], [4.15, 8.96, 29.35], [5.01, 10.74, 29.29], [7.35, 9.72, 28.39], [6.62, 7.88, 28.38], [4.97, 8.61, 27.49], [8.28, 9.29, 26.5], [9.03, 0.35, 26.48], [6.63, 10.04, 25.69], [5.78, 8.27, 25.6], [5.02, 10.67, 24.68], [9.01, 0.34, 40.82], [9.81, 2.14, 40.6], [7.44, 1.05, 39.67], [8.19, 2.87, 39.78], [6.57, 3.57, 38.82], [8.22, 0.7, 37.78], [9.08, 2.47, 37.85], [6.52, 1.45, 36.89], [7.39, 3.22, 36.87], [9.81, 2.15, 35.95], [7.33, 1.09, 35.0], [8.21, 2.84, 34.95], [5.64, 1.88, 34.08], [6.6, 3.59, 33.97], [8.22, 0.71, 33.09], [6.58, 1.42, 32.21], [7.54, 3.12, 32.1], [9.85, 2.16, 31.24], [9.1, 0.32, 31.18], [8.27, 2.84, 30.23], [5.79, 1.79, 29.31], [6.66, 3.55, 29.25], [8.97, 2.53, 28.33], [8.21, 0.71, 28.4], [6.6, 1.42, 27.37], [9.87, 2.15, 26.41], [5.82, 3.93, 26.37], [8.22, 2.93, 25.46], [7.31, 1.1, 25.39], [6.56, 3.64, 24.41], [5.75, 3.93, 40.82], [6.55, 5.73, 40.6], [4.18, 4.64, 39.67], [4.93, 6.46, 39.78], [3.31, 7.16, 38.82], [4.96, 4.29, 37.78], [5.82, 6.06, 37.85], [3.26, 5.04, 36.89], [4.13, 6.81, 36.87], [6.55, 5.74, 35.95], [4.07, 4.68, 35.0], [4.95, 6.43, 34.95], [12.16, 5.47, 34.08], [3.34, 7.18, 33.97], [4.96, 4.3, 33.09], [3.32, 5.01, 32.21], [4.28, 6.71, 32.1], [6.59, 5.75, 31.24], [5.84, 3.91, 31.18], [5.01, 6.43, 30.23], [2.54, 5.36, 29.32], [3.39, 7.13, 29.27], [5.72, 6.11, 28.37], [4.98, 4.3, 28.32], [3.33, 5.01, 27.36], [6.63, 5.72, 26.46], [12.37, 7.47, 26.46], [4.98, 6.49, 25.63], [4.14, 4.74, 25.4], [3.42, 7.32, 24.63], [4.12, 0.34, 40.82], [4.92, 2.14, 40.6], [2.55, 1.05, 39.67], [3.3, 2.87, 39.78], [1.68, 3.57, 38.82], [3.33, 0.7, 37.78], [4.19, 2.47, 37.85], [1.63, 1.45, 36.89], [2.5, 3.22, 36.87], [4.92, 2.15, 35.95], [2.44, 1.09, 35.0], [3.32, 2.84, 34.95], [10.53, 1.88, 34.08], [1.71, 3.59, 33.97], [3.33, 0.71, 33.09], [1.68, 1.42, 32.21], [2.65, 3.12, 32.1], [4.96, 2.16, 31.24], [4.21, 0.32, 31.18], [3.38, 2.84, 30.23], [0.89, 1.79, 29.32], [1.78, 3.56, 29.24], [4.11, 2.54, 28.3], [3.35, 0.71, 28.35], [1.7, 1.42, 27.42], [4.98, 2.13, 26.31], [10.78, 3.91, 26.37], [3.34, 2.94, 25.36], [2.53, 1.08, 25.54], [1.67, 3.45, 24.43]], "relaxed_positions_A": [[4.89, 6.02, 7.18], [7.02, 7.45, 7.22], [12.54, 7.45, 7.22], [4.89, 8.97, 7.32], [8.23, 1.03, 7.67], [1.55, 1.04, 7.67], [7.95, 5.2, 8.08], [11.62, 5.2, 8.09], [11.62, 9.46, 8.68], [7.94, 9.46, 8.68], [4.89, 1.23, 8.87], [2.64, 2.97, 9.02], [7.15, 2.97, 9.02], [4.89, 4.32, 9.54], [9.78, 2.88, 9.58], [4.89, 10.33, 9.85], [3.42, 7.11, 9.86], [6.36, 7.11, 9.86], [9.79, 6.31, 10.14], [2.48, 1.19, 10.85], [7.3, 1.19, 10.85], [12.43, 9.4, 11.17], [7.13, 9.4, 11.17], [2.18, 4.43, 11.23], [7.61, 4.43, 11.22], [9.78, 9.91, 11.34], [4.89, 2.13, 12.38], [4.89, 5.81, 12.39], [11.53, 7.35, 12.46], [8.04, 7.35, 12.46], [4.89, 8.89, 12.54], [9.78, 1.81, 12.54], [9.78, 4.77, 13.44], [7.63, 10.29, 13.71], [11.94, 10.29, 13.71], [7.12, 5.31, 13.74], [2.66, 5.31, 13.74], [2.45, 2.76, 14.02], [7.34, 2.76, 14.02], [9.78, 8.3, 14.72], [6.33, 7.59, 15.09], [3.46, 7.59, 15.09], [4.89, 4.41, 15.1], [4.89, 1.11, 15.31], [4.89, 10.42, 15.53], [2.23, 1.04, 15.92], [7.55, 1.04, 15.92], [9.78, 2.66, 15.99], [8.11, 5.38, 16.21], [11.46, 5.38, 16.21], [8.04, 9.57, 16.82], [11.53, 9.57, 16.82], [6.57, 2.99, 17.43], [3.21, 2.99, 17.43], [4.89, 5.71, 17.65], [12.45, 7.34, 17.72], [7.12, 7.34, 17.72], [4.89, 8.73, 18.11], [9.78, 7.27, 18.33], [9.77, 4.06, 18.65], [8.4, 0.79, 18.48], [1.51, 0.78, 18.54], [4.86, 0.14, 18.9], [12.26, 5.66, 19.66], [7.2, 5.7, 19.74], [7.56, 3.11, 19.91], [2.29, 3.1, 19.92], [11.82, 8.78, 19.86], [7.79, 8.87, 20.05], [4.93, 3.63, 20.3], [4.61, 7.07, 21.03], [5.16, 10.15, 20.97], [6.67, 0.99, 21.07], [3.24, 1.16, 21.34], [9.83, 2.24, 21.08], [9.71, 6.28, 21.21], [9.95, 9.57, 22.59], [1.99, 4.12, 22.5], [7.72, 3.87, 22.48], [7.24, 9.81, 22.66], [12.73, 9.32, 22.05], [11.96, 7.09, 23.05], [7.28, 7.07, 22.82], [5.45, 1.78, 23.8], [1.33, 1.37, 23.71], [8.27, 0.6, 23.46], [4.8, 8.65, 23.72], [4.92, 4.88, 23.21], [12.16, 7.52, 40.89], [12.96, 9.33, 40.67], [10.58, 8.23, 39.74], [11.34, 10.05, 39.85], [9.72, 10.75, 38.9], [11.36, 7.88, 37.85], [12.23, 9.65, 37.92], [9.66, 8.63, 36.97], [10.54, 10.4, 36.94], [12.95, 9.33, 36.02], [10.48, 8.27, 35.07], [11.36, 10.02, 35.02], [8.78, 9.07, 34.15], [4.86, 0.0, 34.04], [11.37, 7.89, 33.16], [9.72, 8.6, 32.28], [10.69, 10.31, 32.17], [12.99, 9.34, 31.31], [12.25, 7.5, 31.25], [11.42, 10.02, 30.3], [8.92, 8.97, 29.37], [9.83, 10.73, 29.31], [12.05, 9.74, 28.43], [11.47, 7.84, 28.34], [9.82, 8.55, 27.5], [13.05, 9.29, 26.6], [4.31, 0.2, 26.44], [11.44, 9.92, 25.53], [10.72, 8.11, 25.55], [9.82, 10.6, 24.56], [10.53, 3.93, 40.89], [11.32, 5.74, 40.67], [8.95, 4.64, 39.74], [9.71, 6.46, 39.85], [8.08, 7.16, 38.9], [9.73, 4.29, 37.85], [10.6, 6.06, 37.92], [8.03, 5.04, 36.97], [8.91, 6.81, 36.94], [11.32, 5.74, 36.02], [8.85, 4.68, 35.07], [9.73, 6.43, 35.02], [7.15, 5.48, 34.15], [8.12, 7.18, 34.04], [9.73, 4.3, 33.16], [8.09, 5.01, 32.28], [9.06, 6.72, 32.17], [11.36, 5.75, 31.31], [10.61, 3.91, 31.25], [9.79, 6.43, 30.3], [7.28, 5.37, 29.35], [8.21, 7.12, 29.32], [10.48, 6.12, 28.46], [9.86, 4.25, 28.26], [8.18, 4.96, 27.46], [11.35, 5.72, 26.52], [7.6, 7.39, 26.49], [9.81, 6.4, 25.2], [9.08, 4.61, 25.55], [8.15, 7.19, 24.67], [7.26, 7.52, 40.89], [8.06, 9.33, 40.67], [5.69, 8.23, 39.74], [6.44, 10.05, 39.85], [4.82, 10.75, 38.9], [6.47, 7.88, 37.85], [7.33, 9.65, 37.92], [4.77, 8.63, 36.97], [5.64, 10.4, 36.94], [8.06, 9.33, 36.02], [5.59, 8.27, 35.07], [6.46, 10.02, 35.02], [13.67, 9.07, 34.15], [-0.04, 0.0, 34.04], [6.47, 7.89, 33.16], [4.83, 8.6, 32.28], [5.8, 10.31, 32.17], [8.1, 9.34, 31.31], [7.35, 7.5, 31.25], [6.52, 10.02, 30.3], [4.0, 8.98, 29.38], [4.92, 10.74, 29.32], [7.19, 9.74, 28.46], [6.59, 7.84, 28.34], [4.91, 8.62, 27.56], [8.2, 9.28, 26.63], [9.09, 0.27, 26.52], [6.59, 10.0, 25.76], [5.81, 8.21, 25.68], [5.0, 10.63, 24.72], [8.89, 0.34, 40.89], [9.69, 2.15, 40.67], [7.32, 1.05, 39.74], [8.08, 2.87, 39.85], [6.45, 3.57, 38.9], [8.1, 0.7, 37.85], [8.96, 2.47, 37.92], [6.4, 1.45, 36.97], [7.28, 3.22, 36.94], [9.69, 2.15, 36.02], [7.22, 1.09, 35.07], [8.1, 2.84, 35.02], [5.52, 1.89, 34.15], [6.49, 3.59, 34.04], [8.1, 0.71, 33.16], [6.46, 1.42, 32.28], [7.43, 3.13, 32.17], [9.73, 2.16, 31.31], [8.98, 0.32, 31.25], [8.15, 2.84, 30.3], [5.67, 1.8, 29.33], [6.56, 3.54, 29.31], [8.82, 2.56, 28.42], [8.17, 0.69, 28.36], [6.55, 1.42, 27.39], [9.78, 2.14, 26.54], [5.88, 3.88, 26.34], [8.2, 2.89, 25.48], [7.32, 1.05, 25.43], [6.55, 3.59, 24.4], [5.63, 3.93, 40.89], [6.43, 5.74, 40.67], [4.06, 4.64, 39.74], [4.81, 6.46, 39.85], [3.19, 7.16, 38.9], [4.84, 4.29, 37.85], [5.7, 6.06, 37.92], [3.14, 5.04, 36.97], [4.01, 6.81, 36.94], [6.43, 5.74, 36.02], [3.96, 4.68, 35.07], [4.83, 6.43, 35.02], [12.04, 5.48, 34.15], [3.22, 7.18, 34.04], [4.84, 4.3, 33.16], [3.2, 5.01, 32.28], [4.17, 6.72, 32.17], [6.47, 5.75, 31.31], [5.72, 3.91, 31.25], [4.89, 6.43, 30.3], [2.42, 5.36, 29.36], [3.29, 7.12, 29.32], [5.54, 6.14, 28.45], [4.96, 4.25, 28.28], [3.28, 4.96, 27.39], [6.55, 5.71, 26.62], [12.44, 7.39, 26.51], [4.99, 6.43, 25.65], [4.13, 4.67, 25.42], [3.45, 7.33, 24.72], [4.0, 0.34, 40.89], [4.8, 2.15, 40.67], [2.43, 1.05, 39.74], [3.18, 2.87, 39.85], [1.56, 3.57, 38.9], [3.21, 0.7, 37.85], [4.07, 2.47, 37.92], [1.51, 1.45, 36.97], [2.38, 3.22, 36.94], [4.8, 2.15, 36.02], [2.33, 1.09, 35.07], [3.2, 2.84, 35.02], [10.41, 1.89, 34.15], [1.59, 3.59, 34.04], [3.21, 0.71, 33.16], [1.57, 1.42, 32.28], [2.53, 3.13, 32.17], [4.84, 2.16, 31.31], [4.09, 0.32, 31.25], [3.26, 2.84, 30.3], [0.77, 1.8, 29.36], [1.67, 3.55, 29.3], [3.94, 2.56, 28.42], [3.33, 0.68, 28.3], [1.64, 1.4, 27.47], [4.92, 2.12, 26.43], [10.83, 3.83, 26.35], [3.33, 2.89, 25.4], [2.52, 1.02, 25.58], [1.63, 3.35, 24.48]], "largest_force_eV_per_A": 0.069}, "run_times": ["structure search with the learned potential PET-MAD and D3 (268 atoms): 943 s on 16 vCPUs (AMD EPYC).", "r²SCAN+rVV10 relaxation of a slab in our DFT code, 7 runs (88 to 268 atoms): 199 to 3,747 s each on 16 vCPUs (AMD EPYC, Intel Xeon).", "r²SCAN+rVV10 single point of a slab in our DFT code, 3 runs (268 atoms): 608 to 821 s each on 60 vCPUs (AMD EPYC, Intel Xeon).", "r²SCAN+rVV10 single point of a slab in our DFT code, 4 runs (88 to 180 atoms): 182 to 524 s each on 16 vCPUs (AMD EPYC, Intel Xeon)."]}